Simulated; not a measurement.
{"formula": "RbAg3Ca4F12", "space_group": "Im-3", "property": "band gap", "method": {"name": "HSE06, without phonons or spin–orbit coupling, but for the values that name the coupling", "program": "dft"}, "values": {"band_gap_eV": 4.4, "gap_type": "indirect", "valence_top_at": "H", "conduction_bottom_at": "Γ", "least_direct_gap_eV": 4.45, "least_direct_gap_at": "Γ", "band_gap_with_spin_orbit_eV": 4.34}, "structure": {"cell": {"a": 8.58}, "sites": [["Rb", "2a", 0, 0, 0], ["Ag", "6b", 0, 0.5, 0.5], ["Ca", "8c", 0.25, 0.25, 0.25], ["F", "24g", 0, 0.1873, 0.2962]], "relaxed_in": "r²SCAN", "starting_structure": "a calculated one from the Alexandria database"}, "ground_state": {"method": "r²SCAN", "program": "dft", "energy_above_hull_meV_per_atom": 56, "band_gap_eV": 2.89, "magnetic_order": "none"}, "notes_on_the_results": {"notes": ["The gap with spin–orbit coupling is HSE06's, less the 0.06 eV that the coupling takes from the gap in r²SCAN on this structure."], "on_the_method": {"known_error": "In our tests on ten ionic halides to which it gave 4 to 6 eV, HSE06 was 1.1 to 2.6 eV narrower than the measured band gap."}}, "run_times": {"this_property": ["HSE06 single point with band energies (20 atoms, 3×3×3 k-mesh, bands at 3 k-points): 19 s on 16 vCPUs (Intel Xeon).", "r²SCAN+SOC single point with band energies (20 atoms, 3×3×3 k-mesh, with a search for the band edges over many further k-points): 14 s on 16 vCPUs (Intel Xeon).", "Together these used 8.8 vCPU-minutes.", "Of these, the runs added for a study of the band edges with spin–orbit coupling (methods run: r²SCAN+SOC) used 3.7 vCPU-minutes.", "A calculation may also rest on runs that weren't added for it."]}}